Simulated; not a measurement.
{"formula": "Ba2ZnSe2F2", "space_group": "P-4m2", "property": "dielectric response", "method": {"name": "r²SCAN perturbation theory, at 0 K", "program": "dft", "known_error": "In our tests against measurements, in r²SCAN, electronic permittivities of main-group and closed-shell compounds were typically 4% too high (65 crystals), and static ones under 20 were 4% off (85, mostly measured at room temperature)."}, "notes": ["The indices and the reflectance, at normal incidence, hold well below the gap and above the vibrations, and the polarisability is by Clausius and Mossotti's relation. A single permittivity is a mean over directions, and the single index and the reflectance follow from the mean electronic permittivity. The principal indices are listed lowest first, and the birefringence is their spread.", "Tensors have x along a and y in the plane of a and b, and a Born tensor is that of the atom at its site's listed position, with a row for each direction of the field. An element's sites are numbered in the structure's order.", "The listed frequencies are harmonic, at Γ and transverse, with each degenerate set given once. Stability away from Γ wasn't calculated.", "The static permittivity is for a cell that keeps its shape, so it leaves out any part from a piezoelectric strain.", "The remaining notes are on the crystal's structure and ground state.", "The gap in r²SCAN is typically 20 to 30% too narrow, by our tests."], "structure": {"cell": {"a": 4.223, "c": 9.198}, "sites": [["Ba", "2g", 0, 0.5, 0.3296], ["Zn", "1a", 0, 0, 0], ["Se", "2g", 0, 0.5, 0.8485], ["F", "1c", 0.5, 0.5, 0.5], ["F", "1d", 0, 0, 0.5]], "relaxed_in": "r²SCAN", "starting_structure": "a calculated one from the Open Quantum Materials Database"}, "values": {"static_permittivity": 11.7, "electronic_permittivity": 4.57, "ionic_permittivity": 7.12, "refractive_index": 2.14, "principal_refractive_indices": [1.985, 2.211, 2.211], "birefringence": 0.226, "reflectance_below_the_gap": 0.132, "electronic_polarisability_Å3_per_formula_unit": 21.3, "static_permittivity_tensor": [[11.8, 0, 0], [0, 11.8, 0], [0, 0, 11.5]], "electronic_permittivity_tensor": [[4.89, 0, 0], [0, 4.89, 0], [0, 0, 3.94]], "born_charges_e": [{"site": "Ba", "mean": 2.85, "tensor": [[2.73, 0, 0], [0, 2.62, 0], [0, 0, 3.2]]}, {"site": "Zn", "mean": 1.97, "tensor": [[2.39, 0, 0], [0, 2.39, 0], [0, 0, 1.14]]}, {"site": "Se", "mean": -2.17, "tensor": [[-1.59, 0, 0], [0, -3.37, 0], [0, 0, -1.55]]}, {"site": "F1", "mean": -1.66, "tensor": [[-1.39, 0, 0], [0, -1.39, 0], [0, 0, -2.2]]}, {"site": "F2", "mean": -1.67, "tensor": [[-1.39, 0, 0], [0, -1.39, 0], [0, 0, -2.23]]}], "infrared_active_frequencies_cm-1": [77, 78, 87, 107, 158, 186, 205, 210, 263, 288], "permittivity_that_each_adds": [0.33, 0.07, 1.39, 1.1, 1.85, 0.62, 1.26, 0.0, 0.0, 0.51], "other_optical_frequencies_cm-1": [124, 164], "highest_polar_longitudinal_frequency_cm-1": 355}, "ground_state": {"method": "r²SCAN", "program": "dft", "energy_above_hull_meV_per_atom": 20, "magnetic_order": "none"}, "notes_on_the_results": {"notes": ["Of the 7.12 that the ions add to the mean permittivity, 1.85 comes from the vibration at 158 cm⁻¹ (kinetic energy 64% Se and 32% Zn), 1.39 from that at 87 cm⁻¹ (49% Se and 42% Ba) and 1.26 from that at 205 cm⁻¹ (88% F and 12% Ba). The lowest vibration that adds 0.1 or more is at 77 cm⁻¹ (39% Ba, 36% Zn and 21% Se), and adds 0.33. The polar vibrations' mean frequency, weighted by what each adds and taken over inverse squares, is 123 cm⁻¹.", "The lowest optical vibration's kinetic energy is 39% Ba, 36% Zn and 21% Se, and the highest one's 81% F."]}, "run_times": {"this_property": ["r²SCAN DFPT Γ-point phonons, permittivity and Born charges with their ground state (7 atoms, 100 k-points, further k-points of its own for the field's response): 41 s on 16 vCPUs (Intel Xeon)."]}}